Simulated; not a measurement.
{"material": "amorphous La₅₁Ta₄₉ oxide", "nominal_atomic_percent": {"La": 17.06, "O": 66.56, "Ta": 16.39}, "how_its_cells_were_made": "The learned potential PET-MAD-S 1.6 cooled 6 melts of about 102 atoms (starting temperature 4000 to 4500 K) at 87 to 98 K/ps, with its pressure corrected to DFT's, to 45% of their starting temperature, and then to 300 K in a few ps. VASP, in r²SCAN+rVV10 without spin, then relaxed each glass's atoms and volume at 0 K. Springs kept the hot anions from pairing. So fast a quench leaves more disorder than a real glass has, and the composition may really crystallise or unmix.", "cell": "Number 6 of 6. One cell's values scatter about the glass's.", "atoms_in_the_cell": {"La": 17, "O": 68, "Ta": 17}, "structure": {"method": "A learned potential's quench, last relaxed in r²SCAN+rVV10 by our DFT code.", "cubic_cell_side_angstrom": 11.374, "positions_angstrom": {"La": [[6.58, 7.74, 1.53], [2.43, 7.32, 1.06], [10.29, 0.35, 6.18], [6.65, 3.48, 2.06], [1.4, 3.83, 6.22], [5.28, 11.09, 0.55], [6.06, 10.38, 7.06], [7.94, 5.73, 9.09], [7.76, 3.24, 6.33], [1.8, 0.52, 8.75], [4.38, 1.61, 4.52], [3.6, 6.74, 6.76], [7.48, 6.64, 4.94], [10.09, 9.08, 3.1], [1.58, 3.59, 1.39], [10.06, 0.9, 1.17], [0.44, 6.48, 8.92]], "O": [[11.1, 11.14, 4.0], [5.97, 5.8, 2.56], [11.0, 1.61, 8.22], [11.16, 4.33, 8.07], [2.33, 5.12, 8.16], [6.22, 1.67, 8.98], [4.97, 3.75, 3.74], [9.72, 6.88, 7.79], [4.02, 0.4, 7.74], [0.48, 2.88, 10.64], [3.04, 8.85, 5.48], [11.26, 9.97, 1.24], [5.0, 8.21, 7.95], [7.4, 5.33, 6.88], [5.93, 10.0, 9.58], [6.81, 1.49, 0.3], [10.48, 4.46, 1.85], [5.12, 4.11, 8.66], [1.11, 10.68, 6.79], [8.37, 10.49, 8.15], [8.18, 4.4, 4.1], [0.93, 1.62, 5.57], [2.69, 5.46, 4.83], [9.66, 2.48, 5.2], [9.41, 10.59, 10.77], [8.35, 8.21, 9.44], [10.85, 9.26, 8.73], [3.05, 5.34, 2.13], [10.43, 9.2, 6.12], [7.58, 8.77, 3.57], [3.68, 6.47, 9.91], [0.83, 8.46, 4.27], [0.51, 11.34, 10.58], [5.41, 9.82, 2.53], [3.65, 2.97, 6.37], [7.63, 8.42, 6.59], [2.78, 9.74, 1.96], [7.03, 4.12, 10.98], [5.94, 1.74, 6.38], [9.88, 6.96, 4.41], [5.18, 6.39, 5.13], [4.45, 8.67, 0.12], [6.34, 6.98, 10.44], [9.9, 5.08, 10.43], [7.79, 11.16, 5.29], [2.42, 2.52, 3.49], [5.19, 10.36, 4.86], [10.65, 7.68, 10.97], [0.78, 6.75, 6.16], [11.2, 2.23, 2.93], [1.39, 0.86, 1.67], [3.88, 7.66, 3.15], [3.17, 0.1, 10.93], [11.35, 4.6, 4.36], [1.9, 8.2, 7.82], [8.5, 3.34, 8.63], [6.11, 0.98, 2.99], [8.6, 11.0, 2.58], [7.21, 9.71, 0.41], [8.71, 2.54, 2.32], [0.98, 5.73, 0.0], [1.58, 9.05, 10.84], [8.9, 6.87, 1.4], [3.48, 3.84, 11.29], [3.0, 2.6, 8.91], [0.28, 6.87, 2.31], [9.25, 2.05, 10.61], [2.74, 11.19, 4.0]], "Ta": [[9.24, 8.65, 7.51], [7.42, 2.5, 10.21], [11.02, 9.47, 10.59], [4.65, 2.17, 7.8], [7.07, 10.72, 3.62], [4.25, 5.52, 3.63], [3.8, 9.49, 3.72], [1.19, 1.03, 3.79], [0.27, 6.53, 4.3], [7.82, 9.86, 9.99], [1.2, 8.91, 6.22], [1.83, 10.74, 0.63], [10.54, 3.06, 9.35], [9.81, 3.48, 3.56], [4.91, 7.93, 9.84], [10.43, 5.98, 0.72], [3.51, 4.41, 9.56]]}}, "density": {"method": "The volume that VASP's r²SCAN+rVV10 gave after the learned potential's quench.", "known_error": "It was 4% from the measured density (root mean square) in 45 oxide glasses and dense films.", "g_per_cm3": 7.36}, "thermal_conductivity": {"method": "Calculated by the harmonic theory of Allen and Feldman, in r²SCAN+rVV10 without spin, by our plane-wave PAW DFT code. That relaxed the cell's atoms again at its volume, to 0.003 eV/Å, and found its force constants by perturbation theory, at 500 eV and Γ. They were interpolated to 4×4×4 wavevectors, with the long-ranged forces of the Born charges. A mode's diffusivity sums its couplings to the others by the heat flux, and we gave that sum's delta function a Gaussian's standard deviation of 0.94 meV, which is four spacings of the lower half of the modes. The modes have Bose–Einstein statistics, and the structure is frozen at every temperature. Anharmonicity, the long free paths of sound waves, any electrons' heat and a film's interfaces are left out.", "known_error": "It usually reads low, and it failed its check on films. For about 55 bulk oxide glasses at room temperature, it gave a median 0.8 of the measured value, and 0.65 to 1.1 for eight in ten. About a quarter of those were measured as diffusivities, which we multiplied by our own heat capacities. For 19 oxide and nitride films the median was 0.8 too, but that range was 0.5 to 1.6, and it predicted the changes between one laboratory's films no better than assuming none. In–Zn and In–Ga–Zn oxides read 0.45 to 0.75, and no oxide of Hf or Zr could be checked. Other temperatures are nearly unchecked, and the cold values can be much lower still, as Si₃N₄'s was at 100 K.", "cautions": ["Some of these results are doubtful; see the notes after them."], "at_300_k_w_per_m_k": 0.738, "along_x_y_and_z_at_300_k_w_per_m_k": [0.767, 0.718, 0.728], "by_temperature_w_per_m_k": {"100 K": 0.418, "150 K": 0.542, "200 K": 0.63, "250 K": 0.693, "300 K": 0.738, "400 K": 0.794, "500 K": 0.825, "600 K": 0.844}, "notes_on_the_results": {"cautions": ["In this cell, some interpolated modes away from Γ are imaginary, and are left out.", "In this cell, halving or doubling the Gaussian changes the value at 100 K by 10%."]}}, "dielectric_response": {"method": "Perturbation theory in r²SCAN+rVV10 by our DFT code, on a shifted 2×2×2 mesh, with the ions' part from the harmonic modes at Γ. One soft mode can dominate that part in a cell.", "known_error": "These weren't themselves checked against measurements. In 356 oxide cells both constants were a median 2% above those of a method in VASP, whose static constant erred by about 25% against measured oxides. That one was 1.6 to 1.8 times too high for five of nine films with much La or Zr, and only 0.4 to 0.6 of the four highest measured constants, those of Nb₂O₅, SrTa₂O₆, LaLuO₃ and a bismuth borate.", "electronic_dielectric_constant": 4.3, "static_dielectric_constant": 25.2, "mean_born_charges_e": {"La": 4.34, "O": -2.51, "Ta": 5.72}}, "run_times": ["r²SCAN+rVV10 relaxation, perturbation theory with a field and Allen–Feldman sums in our DFT code (102 atoms): 754 s on 16 vCPUs (AMD EPYC)."]}